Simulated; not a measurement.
{"material": "amorphous SiO₂/largely crystalline HfO₂ with an oxide layer of 75% Dy and 25% Sr", "family": "dipole layers between amorphous silica and largely crystalline hafnia", "design": {"dopant": "Dy", "codopant": "Sr", "share": 25}, "added_cations_1e14_per_cm2": {"Dy": 5.44, "Sr": 1.81}, "method": "Learned potentials made this structure. NEP89 quenched the two films, and PET-MAD relaxed them, and then, with every mass set to 25 u, melted the middle of the stack at 5000 K, held it at 3200 K for 4.5 ps, cooled it to 1400 K in 9 ps and then to 100 K, and relaxed it. r²SCAN in our DFT code at 500 eV (PAW, Γ point, dipole correction) then relaxed it for up to 12 steps, towards 0.12 eV/Å. Atoms tagged 0 stayed where the potentials put them, and those tagged 2 moved as one body. The undoped stacks' and crystalline oxides' values were calculated beforehand in our DFT code, with the same PAW files. A threshold shift is the vacuum step of a blank, which is the same stack with a layer of HfO₂, less this stack's. The learned potential is poor for open 4f shells, so it melted Y in place of Dy, and only the DFT relaxation tells the two apart. There Dy is trivalent, with its 4f electrons held in the core, so their levels are left out of the gap.", "check_against_measurements": "This method missed its check: for six elements, differences between mean shifts were 0.32 V off, where 0.25 was allowed and predicting no change gives 0.44. That supports a large change's direction, and not its size. The other quantities are unchecked. Measured with Dy alone, in other stacks: about −0.25 V from a 1 nm cap, of which an unknown share reached the interface (Van Elshocht et al., Journal of Vacuum Science and Technology B 27, 209, 2009). Measured with Sr alone, in other stacks: the most negative of five caps of unknown dose (Kirsch et al., Applied Physics Letters, 2008), whose shifts were 0.25 to 0.6 V in size (Sivasubramani et al., VLSI Symposium 2007).", "limits": "There is no silicon channel, gate metal or fixed charge, and the layer was put at the interface by hand. The potentials have no explicit long-range electrostatics. PET-MAD's energies favour large dipoles more than r²SCAN's do, so it probably exaggerates differences between layers. The slab's free faces can set its gap. The melt's height is fixed by an assumed volume for each oxide, which the added thickness mostly repeats.", "note": "This is one small glass. Its step scatters from glass to glass by 0.6 to 1.2 V, depending on the layer, so only the mean of many is a prediction. A state's shares are as our DFT code divides it among the atoms, and another division would give other shares.", "caution": "Some of these results are doubtful; see the notes after them.", "zero_of_the_shifts": "The blank only adds HfO₂ to HfO₂, which should shift nothing, yet its vacuum step lies 0.26 ± 0.05 V from that of the stack with no layer, for an unknown cause. So the zero of these shifts is unsure by about that much, and those from the blank were mostly more negative than the measured ones.", "threshold_shift_of_all_cells_V": {"mean": -0.654, "standard_error": 0.077, "cells": 128, "mean_from_the_stack_with_no_layer": -0.39}, "r2SCAN": {"vacuum_step_hafnia_less_silica_eV": -0.306, "slab_gap_eV": 4.308, "highest_filled_state_shares": {"O": 0.95, "Si": 0.0, "Hf": 0.05, "Dy": 0.0, "Sr": 0.0}, "lowest_empty_state_shares": {"O": 0.66, "Si": 0.26, "Hf": 0.02, "Dy": 0.03, "Sr": 0.04}, "threshold_shift_V": -1.321, "largest_force_left_eV_per_angstrom": 2.135, "dopants": {"Dy": {"effective_coordination_number": 5.98, "oxygen_bond_angstrom": 2.311, "share_of_its_oxygens_on_Si": 0.43, "share_of_its_oxygens_on_Hf": 0.64}, "Sr": {"effective_coordination_number": 5.93, "oxygen_bond_angstrom": 2.509, "share_of_its_oxygens_on_Si": 0.85, "share_of_its_oxygens_on_Hf": 0.31}}, "Si_O_Si_bridges": 42, "oxygens_on_one_Si": 14, "O_O_bonds": 0}, "structure_from_the_learned_potentials": {"cell_angstrom": [10.5, 10.5, 29.0], "elements": "O O O Si O Si Si Si O O O O O O Si O Si Si O O O O O O Si O Si O O Si Si Si O Si O O O Si Si O O O O O O O O Si O O O Si O Si O O O O O O Si O Si O Si O Si O Si O Si O O O O O O O Hf O O O O O O Hf Hf Hf O Hf O Hf O O Hf O O O O O O O O O O Hf O O Hf O O O O Hf O Hf Hf O O O O Hf O Hf O O Hf O O O Hf Hf O O Hf Hf Hf Hf O Hf Hf O O Hf O O O Dy O Sr Dy O O Sr Dy Dy Dy O O O O O Dy", "tags": "1010001111111110011110001100010101011111001110111010111000000010011100001121121121221222111112221212112112221122111122222121122111112122222122211111111111111111111", "positions_angstrom": [[6.386, 8.382, 11.035], [4.009, 0.845, 5.708], [1.412, 3.44, 13.065], [4.506, 9.771, 5.823], [3.148, 3.468, 6.175], [2.521, 4.906, 6.771], [2.82, 5.971, 9.562], [9.455, 2.884, 9.211], [4.576, 8.448, 12.751], [8.082, 5.404, 11.913], [8.468, 3.386, 13.463], [9.348, 10.22, 13.894], [1.375, 6.36, 8.996], [8.892, 8.605, 15.713], [5.542, 1.699, 12.03], [4.399, 2.02, 8.068], [7.486, 9.611, 6.014], [4.159, 0.868, 9.418], [4.657, 1.835, 10.619], [2.577, 0.515, 9.794], [6.951, 8.966, 13.785], [7.993, 0.663, 5.873], [10.472, 0.589, 6.257], [8.596, 8.468, 5.6], [5.992, 9.148, 12.474], [5.542, 5.896, 11.078], [9.773, 7.464, 6.156], [3.448, 8.718, 5.111], [9.188, 4.302, 8.285], [0.889, 0.596, 9.909], [3.411, 1.947, 6.77], [5.104, 5.442, 15.374], [0.634, 7.739, 5.266], [0.861, 4.931, 13.302], [2.069, 1.305, 7.428], [0.276, 0.034, 11.327], [9.336, 7.947, 12.109], [8.065, 9.676, 14.744], [9.312, 6.401, 11.535], [8.724, 3.194, 10.62], [2.666, 6.396, 6.063], [0.243, 10.16, 8.653], [9.351, 6.566, 9.916], [3.019, 4.955, 10.761], [0.185, 5.643, 11.993], [9.349, 5.873, 6.083], [5.3, 10.182, 9.461], [0.174, 8.927, 11.859], [0.715, 8.28, 10.43], [8.902, 1.745, 8.151], [6.219, 0.24, 12.086], [9.834, 4.478, 6.796], [3.65, 7.324, 10.148], [7.968, 3.758, 11.989], [0.382, 2.159, 9.671], [1.863, 9.152, 6.952], [10.144, 7.732, 7.732], [6.03, 9.548, 5.241], [9.42, 3.087, 5.991], [0.948, 4.583, 6.945], [9.185, 1.55, 6.551], [3.348, 5.159, 8.129], [5.365, 7.288, 10.367], [7.209, 9.273, 7.577], [2.166, 7.961, 5.837], [4.622, 1.906, 13.261], [0.112, 7.329, 9.239], [4.688, 4.987, 13.845], [1.078, 0.036, 7.313], [4.611, 9.432, 7.42], [5.838, 8.989, 8.375], [5.655, 7.423, 8.763], [0.604, 2.423, 18.142], [5.442, 9.453, 17.986], [1.63, 4.21, 23.836], [3.244, 2.435, 18.398], [0.614, 0.397, 15.936], [4.069, 0.7, 23.886], [6.614, 9.453, 19.602], [5.929, 4.167, 20.159], [1.665, 2.463, 21.88], [9.03, 3.097, 16.491], [1.629, 0.71, 23.833], [6.882, 7.704, 23.837], [0.752, 0.763, 20.278], [5.506, 4.204, 22.363], [0.258, 4.206, 22.361], [8.175, 5.953, 23.461], [0.508, 4.161, 20.178], [6.88, 2.272, 19.724], [10.236, 9.367, 18.311], [1.926, 5.969, 19.729], [4.257, 6.78, 15.792], [4.072, 4.202, 23.887], [5.506, 0.702, 22.364], [9.319, 0.705, 23.889], [9.058, 5.743, 16.914], [1.667, 9.454, 21.879], [5.633, 7.703, 20.228], [9.322, 4.204, 23.886], [10.322, 5.094, 14.555], [0.306, 7.531, 20.068], [9.638, 2.457, 22.071], [2.772, 7.834, 19.469], [1.77, 3.255, 15.863], [8.173, 9.452, 23.462], [9.643, 9.458, 22.073], [4.39, 2.452, 22.073], [1.379, 9.423, 19.552], [0.654, 5.707, 18.156], [6.916, 5.955, 21.877], [9.641, 5.955, 22.067], [2.361, 10.37, 18.159], [4.476, 4.139, 18.442], [7.576, 0.47, 18.661], [9.734, 4.148, 18.29], [8.172, 2.454, 23.464], [4.391, 9.451, 22.071], [6.918, 9.449, 21.88], [6.881, 4.206, 23.833], [1.631, 7.703, 23.83], [2.188, 1.492, 16.887], [1.667, 5.951, 21.874], [8.519, 4.651, 15.36], [0.877, 7.651, 16.368], [4.392, 5.952, 22.07], [0.255, 0.708, 22.363], [5.693, 0.692, 20.313], [3.113, 4.275, 20.076], [5.912, 2.645, 18.022], [9.721, 7.353, 18.179], [1.781, 2.601, 19.82], [9.323, 7.703, 23.883], [8.716, 2.686, 19.215], [0.258, 7.704, 22.358], [5.51, 7.702, 22.364], [2.922, 5.952, 23.459], [2.921, 2.454, 23.462], [4.071, 7.702, 23.887], [6.929, 6.12, 19.743], [2.923, 9.451, 23.461], [6.915, 2.453, 21.881], [6.878, 0.703, 23.833], [0.278, 9.069, 15.12], [2.112, 5.807, 13.881], [8.754, 5.527, 19.384], [6.712, 5.429, 15.379], [1.856, 5.66, 16.167], [7.482, 0.344, 15.715], [5.148, 4.018, 9.719], [3.741, 6.439, 12.563], [6.506, 3.036, 11.739], [4.427, 4.207, 16.242], [10.31, 1.95, 14.11], [4.351, 7.559, 17.92], [3.406, 3.179, 14.381], [9.426, 0.919, 17.686], [3.817, 1.289, 15.81], [3.116, 5.677, 18.018], [1.036, 8.793, 13.219], [5.736, 5.845, 18.196], [7.914, 7.922, 19.007], [5.677, 0.809, 16.842]]}, "structure_after_r2SCAN": {"cell_angstrom": [10.5, 10.5, 29.0], "elements": "O O O Si O Si Si Si O O O O O O Si O Si Si O O O O O O Si O Si O O Si Si Si O Si O O O Si Si O O O O O O O O Si O O O Si O Si O O O O O O Si O Si O Si O Si O Si O Si O O O O O O O Hf O O O O O O Hf Hf Hf O Hf O Hf O O Hf O O O O O O O O O O Hf O O Hf O O O O Hf O Hf Hf O O O O Hf O Hf O O Hf O O O Hf Hf O O Hf Hf Hf Hf O Hf Hf O O Hf O O O Dy O Sr Dy O O Sr Dy Dy Dy O O O O O Dy", "tags": "1010001111111110011110001100010101011111001110111010111000000010011100001121121121221222111112221212112112221122111122222121122111112122222122211111111111111111111", "positions_angstrom": [[6.934, 8.24, 10.648], [4.009, 0.845, 5.708], [1.479, 2.93, 12.362], [4.506, 9.771, 5.823], [3.148, 3.468, 6.175], [2.521, 4.906, 6.771], [2.765, 6.001, 9.515], [9.56, 2.864, 9.131], [4.903, 8.372, 11.851], [8.082, 5.15, 11.923], [8.368, 2.851, 13.148], [9.528, 9.74, 13.181], [1.316, 6.401, 8.994], [9.214, 7.967, 15.023], [5.829, 1.521, 11.995], [4.399, 2.02, 8.068], [7.486, 9.611, 6.014], [4.139, 0.841, 9.476], [4.508, 1.656, 10.889], [2.579, 0.444, 9.774], [7.043, 8.66, 13.388], [7.993, 0.663, 5.873], [10.472, 0.589, 6.257], [8.596, 8.468, 5.6], [6.401, 9.052, 11.944], [5.53, 5.926, 11.046], [9.773, 7.464, 6.156], [3.448, 8.718, 5.111], [9.188, 4.302, 8.285], [0.902, 0.564, 9.911], [3.411, 1.947, 6.77], [4.984, 4.826, 14.577], [0.634, 7.739, 5.266], [0.906, 4.399, 12.691], [2.069, 1.305, 7.428], [0.318, 0.05, 11.347], [9.402, 7.49, 12.222], [8.392, 9.121, 14.188], [9.302, 6.111, 11.385], [8.851, 3.055, 10.531], [2.666, 6.396, 6.063], [0.243, 10.16, 8.653], [9.217, 6.469, 9.805], [2.916, 4.951, 10.708], [0.145, 5.188, 11.507], [9.349, 5.873, 6.083], [5.299, 10.185, 9.468], [-0.046, 8.893, 11.938], [0.408, 8.317, 10.429], [8.902, 1.745, 8.151], [6.659, 0.141, 11.693], [9.834, 4.478, 6.796], [3.605, 7.292, 10.072], [7.973, 3.526, 11.771], [0.482, 2.143, 9.562], [1.863, 9.152, 6.952], [10.144, 7.732, 7.732], [6.03, 9.548, 5.241], [9.42, 3.087, 5.991], [0.948, 4.583, 6.945], [9.185, 1.55, 6.551], [3.348, 5.159, 8.129], [5.374, 7.382, 10.413], [7.209, 9.273, 7.577], [2.166, 7.961, 5.837], [5.427, 1.5, 13.554], [-0.002, 7.301, 9.241], [4.567, 4.336, 13.069], [1.078, 0.036, 7.313], [4.611, 9.432, 7.42], [5.838, 8.989, 8.375], [5.655, 7.423, 8.763], [0.443, 2.091, 17.44], [5.169, 9.052, 17.021], [1.288, 3.755, 23.099], [3.073, 1.98, 17.762], [0.491, 0.012, 15.447], [3.727, 0.246, 23.149], [6.13, 9.035, 18.771], [5.616, 3.723, 19.356], [1.323, 2.009, 21.142], [8.869, 2.741, 15.992], [1.287, 0.255, 23.095], [6.539, 7.25, 23.1], [0.359, 0.31, 19.48], [5.164, 3.75, 21.626], [-0.084, 3.752, 21.623], [7.832, 5.498, 22.723], [0.223, 3.715, 19.485], [6.575, 1.789, 18.953], [10.077, 8.787, 17.522], [1.69, 5.547, 19.017], [4.378, 6.352, 14.682], [3.729, 3.748, 23.15], [5.164, 0.248, 21.626], [8.977, 0.251, 23.151], [8.892, 5.496, 16.211], [1.325, 9.0, 21.141], [5.275, 7.298, 19.514], [8.98, 3.75, 23.149], [10.355, 4.426, 13.989], [0.013, 7.086, 19.436], [9.296, 2.003, 21.333], [2.496, 7.382, 18.71], [1.731, 2.598, 15.05], [7.831, 8.998, 22.725], [9.301, 9.003, 21.336], [4.048, 1.998, 21.336], [1.132, 8.942, 18.89], [0.381, 5.294, 17.486], [6.574, 5.501, 21.14], [9.299, 5.501, 21.33], [2.187, 9.899, 17.573], [4.238, 3.724, 17.7], [7.312, 0.018, 17.963], [9.469, 3.708, 17.745], [7.83, 2.0, 22.726], [4.049, 8.997, 21.333], [6.575, 8.995, 21.142], [6.539, 3.752, 23.096], [1.289, 7.249, 23.093], [2.134, 1.001, 16.264], [1.325, 5.497, 21.137], [8.451, 4.207, 14.78], [1.919, 7.346, 15.776], [4.049, 5.498, 21.333], [-0.087, 0.254, 21.626], [5.326, 0.252, 19.549], [2.835, 3.857, 19.342], [5.689, 2.171, 17.189], [9.292, 6.868, 17.725], [1.541, 2.166, 19.12], [8.981, 7.248, 23.146], [8.458, 2.222, 18.626], [-0.084, 7.249, 21.621], [5.167, 7.248, 21.626], [2.58, 5.497, 22.722], [2.579, 2.0, 22.724], [3.729, 7.247, 23.15], [6.496, 5.732, 18.989], [2.58, 8.997, 22.724], [6.573, 1.999, 21.143], [6.536, 0.249, 23.096], [0.636, 8.562, 14.89], [2.045, 5.314, 13.389], [8.379, 5.141, 18.69], [6.552, 4.634, 14.796], [1.622, 4.891, 15.525], [7.874, -0.24, 15.203], [4.963, 4.003, 9.819], [3.734, 6.321, 12.445], [6.527, 2.897, 11.381], [4.06, 3.797, 15.494], [10.34, 1.523, 13.506], [3.796, 7.239, 16.799], [3.393, 2.512, 13.627], [9.323, 0.476, 17.192], [3.652, 0.613, 15.112], [2.865, 5.232, 17.282], [1.221, 8.524, 12.979], [5.361, 5.521, 17.406], [7.539, 7.531, 18.334], [5.721, 0.434, 15.826]]}, "notes_on_the_results": {"known_limit": "Where our DFT code holds a lanthanide's 4f shell in the core, it uses pslibrary's PAW files with an added f projector. That projector was set by agreement with VASP, so a repeat in VASP isn't wholly independent. "}, "run_times": ["melt and quench of 2 cells with the learned potential PET-MAD, 64 runs (163 atoms): 3,008 to 5,317 s each on 4 vCPUs (AMD EPYC, Intel Xeon).", "r²SCAN relaxation in our DFT code, 128 runs (163 atoms): 132 to 800 s each on 16 vCPUs (AMD EPYC, Intel Xeon).", "HSE06 single point in our DFT code, 4 runs (163 atoms): 485 to 1,202 s each on 16 vCPUs (AMD EPYC, Intel Xeon)."]}